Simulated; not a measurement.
{"formula": "Cs2NaYAt6", "space_group": "Fm-3m", "property": "effective masses", "method": {"name": "r²SCAN+rVV10 without spin–orbit coupling or phonons, as the bare bands' conductivity masses, averaged over each edge's carriers at 300 K", "program": "The DFT code and BoltzTraP2 26.3.1", "known_error": "Without spin–orbit coupling, masses in compounds of Tl, Pb, Bi, Po or At can be far off, and in our tests on two lead chalcogenides were about four times the measured ones or more."}, "notes": ["The distance to the next band is the least at one k-point, among the states within 0.1 eV of the edge.", "Spin–orbit coupling on its heavy atoms can change the masses markedly.", "Spin–orbit coupling splits a degenerate valence top, and in our tests on nine cubic crystals made the holes' density-of-states mass 1.8 times lighter.", "The remaining notes are on the crystal's structure and ground state.", "Nearly all the compounds of At from which the hull is built are copies of like elements' compounds, so a missing competing phase is likelier than usual.", "Spin–orbit coupling, left out unless a result names it, is strong in At. In our r²SCAN tests it raised four astatides' formation energies by 0.2 eV per At atom, lowered KAtF₄'s by as much, and narrowed the astatides' gaps by up to 0.9 eV.", "The gap in r²SCAN+rVV10 is typically 20 to 30% too narrow, by our tests.", "With spin–orbit coupling a gap in r²SCAN+rVV10 is usually too narrow, so it needn't be nearer the real one than the gap without."], "structure": {"cell": {"a": 12.436}, "sites": [["Cs", "8c", 0.25, 0.25, 0.25], ["Na", "4a", 0, 0, 0], ["Y", "4b", 0.5, 0.5, 0.5], ["At", "24e", 0.2522, 0, 0]], "relaxed_in": "r²SCAN+rVV10", "starting_structure": "a guess, made by putting other elements into another crystal's structure, with its cell estimated from like compounds, by learned potentials and a fit to DFT's volumes"}, "values": {"electron_mass_mₑ": 1.6, "electron_density_of_states_mass_mₑ": 5.1, "effective_density_of_conduction_states_at_300_K_per_cm3": 2.9e+20, "conduction_bottom_at": "Γ", "distance_to_the_next_conduction_band_eV": 0.0, "hole_mass_mₑ": 1.1, "hole_density_of_states_mass_mₑ": 4.4, "effective_density_of_valence_states_at_300_K_per_cm3": 2.3e+20, "valence_top_at": "Γ", "distance_to_the_next_valence_band_eV": 0.0}, "ground_state": {"method": "r²SCAN+rVV10", "program": "dft", "energy_above_hull_meV_per_atom": 24, "magnetic_order": "none"}, "notes_on_the_results": {"notes": ["Three bands meet at the conduction bottom, to within 5 meV.", "Three bands meet at the valence top, to within 5 meV."]}, "run_times": {"this_property": ["r²SCAN+rVV10 single point with band energies, 3 runs (10 atoms, 3×3×3 k-mesh): from 24 s (bands at 2 k-points) to 42 s (bands at 23 k-points) on 4 vCPUs (Intel Xeon), summing to 1.7 min.", "r²SCAN+rVV10 single point with band energies, 4 runs (10 atoms, 3×3×3 k-mesh): from 31 s (bands at 61 k-points) to 83 s (bands at 320 k-points) on 16 vCPUs, summing to 3.4 min.", "BoltzTraP2, band interpolation and Boltzmann transport (10 atoms, 10 bands, 255 irreducible k-points): 8 s on 4 vCPUs (AMD EPYC).", "Together these used 61 vCPU-minutes."]}}